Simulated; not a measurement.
{"series": "Ions by the loss of F from MF(acac), in the gas", "what_changes": "the central atom, M", "about": "These values are gathered from the members' own records, and the series may have further members that aren't given here. A pair of members is compared in the methods that have both. The methods disagree on it if two put it in opposite orders, each by more than any stated margin, and it's otherwise too close to tell if one is within that margin. Signs are counted likewise. A percentage is null where the mean size is within the margin. Agreement between methods doesn't show that they're right.", "quantities": [{"quantity": "the threshold at 0 K of dissociative attachment, with the electron on what is lost, in eV", "methods_and_checks": ["A threshold is the least energy that an electron has to bring for the parts at rest, with no barrier or resonance calculated, and a negative one means that the step gives out energy. Single points in PySCF, in a triple-zeta basis with diffuse functions (quadruple zeta for CCSD(T)), on ωB97X-D3(BJ) structures, with a shared spin–orbit shift and, unless the value is vertical, zero-point energy. A member may never have been made. Each ion has the lowest form that any start reached. Other isomers weren't searched for, and may lie lower. Thresholds of attachment aren't checked against measurements."], "members": [{"member": "e⁻ + NiF(acac) → Ni(acac) + F⁻", "ωB97M-V": 1.3, "PBE0-D3(BJ)": 1.38, "r²SCAN-D4": 1.51, "B2GP-PLYP-D3(BJ)": 0.82}, {"member": "e⁻ + PdF(acac) → Pd(acac) + F⁻", "ωB97M-V": 0.09, "PBE0-D3(BJ)": 0.24, "r²SCAN-D4": 0.54, "B2GP-PLYP-D3(BJ)": 0.08}, {"member": "e⁻ + PtF(acac) → Pt(acac) + F⁻", "ωB97M-V": 1.08, "PBE0-D3(BJ)": 1.19, "r²SCAN-D4": 1.39, "B2GP-PLYP-D3(BJ)": 1.05}, {"member": "e⁻ + ZnF(acac) → Zn(acac) + F⁻", "ωB97M-V": 1.99, "PBE0-D3(BJ)": 1.95, "r²SCAN-D4": 1.97, "B2GP-PLYP-D3(BJ)": 1.94}], "agreement": {"margin": 0.05, "all methods": {"on_each_member's_sign": {"agree": 4, "disagree": 0}, "on_each_pair's_order": {"agree": 5, "disagree": 1}}, "PBE0-D3(BJ) against ωB97M-V": {"on_each_member's_sign": {"agree": 4, "disagree": 0}, "on_each_pair's_order": {"agree": 6, "disagree": 0}, "mean_difference": 0.075, "mean_absolute_difference_as_percent_of_the_mean_size": 8.5, "mean_absolute_difference_in_changes_between_members_as_percent_of_their_mean_size": 10.1}, "r²SCAN-D4 against ωB97M-V": {"on_each_member's_sign": {"agree": 4, "disagree": 0}, "on_each_pair's_order": {"agree": 6, "disagree": 0}, "mean_difference": 0.237, "mean_absolute_difference_as_percent_of_the_mean_size": 22.2, "mean_absolute_difference_in_changes_between_members_as_percent_of_their_mean_size": 25.5}, "B2GP-PLYP-D3(BJ) against ωB97M-V": {"on_each_member's_sign": {"agree": 4, "disagree": 0}, "on_each_pair's_order": {"agree": 5, "disagree": 1}, "mean_difference": -0.143, "mean_absolute_difference_as_percent_of_the_mean_size": 12.8, "mean_absolute_difference_in_changes_between_members_as_percent_of_their_mean_size": 24.2}}}, {"quantity": "the threshold at 0 K of dissociative ionisation, in eV", "methods_and_checks": ["A threshold is the least energy that an electron has to bring for the parts at rest, with no barrier or resonance calculated, and a negative one means that the step gives out energy. Single points in PySCF, in a triple-zeta basis with diffuse functions (quadruple zeta for CCSD(T)), on ωB97X-D3(BJ) structures, with a shared spin–orbit shift and, unless the value is vertical, zero-point energy. A member may never have been made. Each ion has the lowest form that any start reached. Other isomers weren't searched for, and may lie lower. The check that follows covers only the members that are marked as within it. On 16 measured thresholds of dissociative ionisation (of halomethanes, three hydrides and three carbonyls), ωB97M-V is off by a mean of 0.25 eV (2.1%), which passes the limit of 3% that was set beforehand, as do its trends."], "members": [{"member": "e⁻ + NiF(acac) → Ni(acac)⁺ + F + 2 e⁻", "ωB97M-V": 11.87, "PBE0-D3(BJ)": 11.73, "r²SCAN-D4": 11.89, "B2GP-PLYP-D3(BJ)": 11.89}, {"member": "e⁻ + PdF(acac) → Pd(acac)⁺ + F + 2 e⁻", "ωB97M-V": 11.08, "PBE0-D3(BJ)": 10.93, "r²SCAN-D4": 11.06, "B2GP-PLYP-D3(BJ)": 10.95}, {"member": "e⁻ + PtF(acac) → Pt(acac)⁺ + F + 2 e⁻", "ωB97M-V": 11.47, "PBE0-D3(BJ)": 11.34, "r²SCAN-D4": 11.5, "B2GP-PLYP-D3(BJ)": 11.39}, {"member": "e⁻ + ZnF(acac) → Zn(acac)⁺ + F + 2 e⁻", "ωB97M-V": 12.1, "PBE0-D3(BJ)": 11.99, "r²SCAN-D4": 12.17, "B2GP-PLYP-D3(BJ)": 12.09}], "agreement": {"margin": 0.05, "all methods": {"on_each_member's_sign": {"agree": 4, "disagree": 0}, "on_each_pair's_order": {"agree": 6, "disagree": 0}}, "PBE0-D3(BJ) against ωB97M-V": {"on_each_member's_sign": {"agree": 4, "disagree": 0}, "on_each_pair's_order": {"agree": 6, "disagree": 0}, "mean_difference": -0.132, "mean_absolute_difference_as_percent_of_the_mean_size": 1.1, "mean_absolute_difference_in_changes_between_members_as_percent_of_their_mean_size": 3.8}, "r²SCAN-D4 against ωB97M-V": {"on_each_member's_sign": {"agree": 4, "disagree": 0}, "on_each_pair's_order": {"agree": 6, "disagree": 0}, "mean_difference": 0.025, "mean_absolute_difference_as_percent_of_the_mean_size": 0.3, "mean_absolute_difference_in_changes_between_members_as_percent_of_their_mean_size": 8.1}, "B2GP-PLYP-D3(BJ) against ωB97M-V": {"on_each_member's_sign": {"agree": 4, "disagree": 0}, "on_each_pair's_order": {"agree": 6, "disagree": 0}, "mean_difference": -0.05, "mean_absolute_difference_as_percent_of_the_mean_size": 0.5, "mean_absolute_difference_in_changes_between_members_as_percent_of_their_mean_size": 15.0}}}, {"quantity": "the threshold at 0 K of dissociative attachment, with the electron on what remains, in eV", "methods_and_checks": ["A threshold is the least energy that an electron has to bring for the parts at rest, with no barrier or resonance calculated, and a negative one means that the step gives out energy. Single points in PySCF, in a triple-zeta basis with diffuse functions (quadruple zeta for CCSD(T)), on ωB97X-D3(BJ) structures, with a shared spin–orbit shift and, unless the value is vertical, zero-point energy. A member may never have been made. Each ion has the lowest form that any start reached. Other isomers weren't searched for, and may lie lower. Thresholds of attachment aren't checked against measurements."], "members": [{"member": "e⁻ + NiF(acac) → Ni(acac)⁻ + F", "ωB97M-V": 4.41, "PBE0-D3(BJ)": 4.23, "r²SCAN-D4": 4.29, "B2GP-PLYP-D3(BJ)": 3.92}, {"member": "e⁻ + PdF(acac) → Pd(acac)⁻ + F", "ωB97M-V": 2.6, "PBE0-D3(BJ)": 2.77, "r²SCAN-D4": 3.22, "B2GP-PLYP-D3(BJ)": 2.5}, {"member": "e⁻ + PtF(acac) → Pt(acac)⁻ + F", "ωB97M-V": 3.33, "PBE0-D3(BJ)": 3.26, "r²SCAN-D4": 3.34, "B2GP-PLYP-D3(BJ)": 3.22}, {"member": "e⁻ + ZnF(acac) → Zn(acac)⁻ + F", "ωB97M-V": 3.94, "PBE0-D3(BJ)": 3.86, "r²SCAN-D4": 4.0, "B2GP-PLYP-D3(BJ)": 3.97}], "agreement": {"margin": 0.05, "all methods": {"on_each_member's_sign": {"agree": 4, "disagree": 0}, "on_each_pair's_order": {"agree": 5, "disagree": 0, "too_close_to_tell": 1}}, "PBE0-D3(BJ) against ωB97M-V": {"on_each_member's_sign": {"agree": 4, "disagree": 0}, "on_each_pair's_order": {"agree": 6, "disagree": 0}, "mean_difference": -0.04, "mean_absolute_difference_as_percent_of_the_mean_size": 3.5, "mean_absolute_difference_in_changes_between_members_as_percent_of_their_mean_size": 17.5}, "r²SCAN-D4 against ωB97M-V": {"on_each_member's_sign": {"agree": 4, "disagree": 0}, "on_each_pair's_order": {"agree": 6, "disagree": 0}, "mean_difference": 0.142, "mean_absolute_difference_as_percent_of_the_mean_size": 5.7, "mean_absolute_difference_in_changes_between_members_as_percent_of_their_mean_size": 37.6}, "B2GP-PLYP-D3(BJ) against ωB97M-V": {"on_each_member's_sign": {"agree": 4, "disagree": 0}, "on_each_pair's_order": {"agree": 5, "disagree": 0, "too_close_to_tell": 1}, "mean_difference": -0.167, "mean_absolute_difference_as_percent_of_the_mean_size": 5.1, "mean_absolute_difference_in_changes_between_members_as_percent_of_their_mean_size": 26.0}}}]}